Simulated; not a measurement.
{"formula": "BaIn4Se7", "space_group": "Pmn2_1", "property": "electric field gradients and quadrupole couplings", "method": {"name": "r²SCAN+rVV10", "program": "dft", "known_error": "In our tests on 74 crystals, 83 quadrupole couplings of various elements lay typically 10% from the measured ones, and within 25% four times in five, though small ones can be far off."}, "notes": ["The gradients are for atoms at rest. Vzz is the tensor's principal value of largest size. A coupling is the size of eQVzz/h, for the isotope's tabulated quadrupole moment Q (Stone, IAEA, INDC(NDS)-0833, 2021). A site's number counts its element's sites in the structure's order.", "Spin–orbit coupling is left out, which can move the gradients at and beside In. In our tests it moved some heavy elements' by next to nothing, and Bi's in Bi₂Se₃ by over half.", "The remaining notes are on the crystal's structure and ground state.", "The gap in r²SCAN+rVV10 is typically 20 to 30% too narrow, by our tests."], "caution": "Some of these results are doubtful; see the notes after them.", "structure": {"cell": {"a": 16.298, "b": 6.844, "c": 6.39}, "sites": [["Ba", "2a", 0, 0.1301, 0], ["In", "4b", 0.1191, 0.6643, 0.3663], ["In", "4b", 0.2485, 0.1834, 0.3778], ["Se", "2a", 0, 0.8841, 0.4856], ["Se", "4b", 0.1052, 0.3043, 0.4721], ["Se", "4b", 0.1078, 0.694, 0.9623], ["Se", "4b", 0.2357, 0.1926, 0.9638]], "relaxed_in": "r²SCAN+rVV10", "starting_structure": "a calculated one from the Alexandria database"}, "values": {"sites": {"Ba": {"Vzz_1e21_V_per_m2": 3.44, "asymmetry": 0.86, "isotope": "137Ba", "quadrupole_coupling_size_MHz": 19.6, "highest_NQR_line_MHz": 10.9}, "In1": {"Vzz_1e21_V_per_m2": 6.15, "asymmetry": 0.73, "Vzz_axis": "at 70° to its shortest bond (to Se)", "isotope": "115In", "quadrupole_coupling_size_MHz": 115, "highest_NQR_line_MHz": 18.3}, "In2": {"Vzz_1e21_V_per_m2": -11.7, "asymmetry": 0.31, "Vzz_axis": "along a", "isotope": "115In", "quadrupole_coupling_size_MHz": 219, "highest_NQR_line_MHz": 36.3}, "Se1": {"Vzz_1e21_V_per_m2": -26.1, "asymmetry": 0.35}, "Se2": {"Vzz_1e21_V_per_m2": -26.7, "asymmetry": 0.29}, "Se3": {"Vzz_1e21_V_per_m2": -23.6, "asymmetry": 0.52}, "Se4": {"Vzz_1e21_V_per_m2": -9.04, "asymmetry": 0.34}}}, "ground_state": {"method": "r²SCAN+rVV10", "program": "dft", "energy_above_hull_meV_per_atom": 34, "magnetic_order": "none"}, "notes_on_the_results": {"notes": ["By Löwdin's projections, In1's p orbital along the axis of Vzz holds 0.51 electrons, and the two across it 0.55 each on average; In2's p orbital along the axis of Vzz holds 0.58 electrons, and the two across it 0.50 each on average. These counts move charge from anions to cations, so they compare only between sites with like neighbours, and to about 0.03 electron. In our tests an imbalance of under 0.2 electron followed the gradient poorly.", "Where the asymmetry is near 1, Vzz's sign and axis say little."]}, "run_times": {"this_property": ["r²SCAN+rVV10 single point with electric field gradients (24 atoms, 60 k-points): 37 s on 16 vCPUs (AMD EPYC).", "r²SCAN+rVV10 single point (24 atoms, 60 k-points): 51 s on 16 vCPUs (AMD EPYC).", "Together these used 23 vCPU-minutes."]}}